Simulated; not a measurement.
{"formula": "NaBe4SbO7", "space_group": "P6_3mc", "property": "orbital make-up of the electronic states", "method": {"name": "r²SCAN, with Löwdin's projections of the states", "program": "our DFT code", "known_error": "In our tests on 61 crystals, our DFT code and VASP agreed within 0.05 eV on a centre and 1 point on a share nine times in ten, but another choice of orbitals often changes a share by 10 to 60% of itself, and typically moves a centre by 0.1 eV, or by 0.3 for an early metal's d and 0.7 for a metal's p."}, "notes": ["Our DFT code projects the states on free atoms' orbitals, made orthogonal by Löwdin's method, and our own script averages over energy, so counts and shares are approximate.", "A shell's centre is the mean energy of the middle 80% of its filled states, over all its element's atoms, and its marks are the means around their 10% and 90% points. Its count includes its share of the bonds, so a formally empty shell has one too.", "What a shell has below the lowest energy that is counted, as in the 2s bands of N, O and F, is left out, so its count can be short.", "Energies are from the valence-band top, and states are counted down to −12 eV, or −17 for Sb 5s. A shell may have gaps between its marks, so its centre is a mean and needn't be a level. Weight in a distant band can pull a mark far out, and the centre too.", "The shares of the highest filled and the lowest empty state are means over any states that are degenerate with them. Those within 0.3 eV can differ, since a flatter band nearby can outweigh that state.", "The rest of the states lies in shells that aren't named, such as most elements' outer s, or in no orbital, as between the atoms. At the lowest empty state it is so large that the named shells are a poor description. Most metals' empty p shells aren't projected on, so their neighbours' counts and shares take in part of that weight.", "These states are calculated without spin–orbit coupling, which would split Sb 5p.", "The remaining notes are on the crystal's structure and ground state.", "The gap in r²SCAN is typically 20 to 30% too narrow, by our tests."], "structure": {"cell": {"a": 5.434, "c": 8.86}, "sites": [["Na", "2b", "1/3", "2/3", 0], ["Be", "2a", 0, 0, 0.0646], ["Be", "6c", 0.1657, 0.8343, 0.3125], ["Sb", "2b", "1/3", "2/3", 0.6254], ["O", "2a", 0, 0, 0.2504], ["O", "6c", 0.1614, 0.8386, 0.4972], ["O", "6c", 0.4954, 0.5046, 0.2544]], "relaxed_in": "r²SCAN", "starting_structure": "a measured one from the Crystallography Open Database"}, "values": {"filled_shells": {"Sb 5s": {"electrons_per_atom": 0.7, "centre_eV": -8.18, "lower_mark_eV": -8.7, "upper_mark_eV": -6.8}, "Sb 5p": {"electrons_per_atom": 1.1, "centre_eV": -4.82, "lower_mark_eV": -6.0, "upper_mark_eV": -2.8}, "O 2p": {"electrons_per_atom": 5.1, "centre_eV": -2.66, "lower_mark_eV": -5.5, "upper_mark_eV": -0.6}}, "shares_within_0.3_eV_of_the_valence_band_top_percent": {"O 2p": 98, "the rest": 2}, "shares_within_0.3_eV_of_the_conduction_band_bottom_percent": {"Sb 5s": 40, "O 2p": 27, "the rest": 33}, "shares_of_the_highest_filled_state_percent": {"O 2p": 99, "the rest": 1}, "shares_of_the_lowest_empty_state_percent": {"Sb 5s": 34, "O 2p": 23, "the rest": 43}}, "ground_state": {"method": "r²SCAN", "program": "our DFT code", "energy_above_hull_meV_per_atom": 0, "magnetic_order": "none"}, "run_times": {"this_property": ["Our DFT code, r²SCAN single point with density of states (26 atoms, 108 k-points, 1,008-point k-mesh for the density of states): 21 s on 16 vCPUs (AMD EPYC)."]}}